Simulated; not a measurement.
{"formula": "BaAg8Te6", "space_group": "R-3", "property": "electric field gradients and quadrupole couplings", "method": {"name": "r²SCAN+rVV10", "program": "dft", "known_error": "In our tests on 74 crystals, 83 quadrupole couplings of various elements lay typically 10% from the measured ones, and within 25% four times in five, though small ones can be far off."}, "notes": ["The gradients are for atoms at rest. Vzz is the tensor's principal value of largest size. A coupling is the size of eQVzz/h, for the isotope's tabulated quadrupole moment Q (Stone, IAEA, INDC(NDS)-0833, 2021). A site's number counts its element's sites in the structure's order.", "Spin–orbit coupling is left out, which can move the gradients at and beside Te. In our tests it moved some heavy elements' by next to nothing, and Bi's in Bi₂Se₃ by over half."], "caution": "Some of these results are doubtful; see the notes after them.", "structure": {"cell": {"a": 7.659, "c": 24.923}, "sites": [["Ag", "6c", 0, 0, 0.4391], ["Ag", "18f", 0.0285, 0.258, 0.1394], ["Ba", "3a", 0, 0, 0], ["Te", "18f", 0.0076, 0.2954, 0.252]], "relaxed_in": "r²SCAN+rVV10", "starting_structure": "a calculated one from the Alexandria database"}, "values": {"sites": {"Ag1": {"Vzz_1e21_V_per_m2": 9.87, "asymmetry": 0.0}, "Ag2": {"Vzz_1e21_V_per_m2": 7.16, "asymmetry": 0.44}, "Ba": {"Vzz_1e21_V_per_m2": -3.9, "asymmetry": 0.0, "Vzz_axis": "along c", "isotope": "137Ba", "quadrupole_coupling_size_MHz": 22.3, "highest_NQR_line_MHz": 11.1}, "Te": {"Vzz_1e21_V_per_m2": -17.7, "asymmetry": 0.25}}}, "ground_state": {"method": "r²SCAN+rVV10", "program": "dft", "energy_above_hull_meV_per_atom": 84, "magnetic_order": "none"}, "notes_on_the_results": {"notes": ["At Ag1, Ag2 and Te, a coarser mesh of k-points may change the gradient by up to a quarter, or by 0.04 × 10²¹ V/m² where it is small.", "The remaining notes are on the crystal's structure and ground state.", "The ground state's Fermi level lies about 0.6 eV below a gap of about 1.0 eV, with 2 holes between them for every 15 atoms."]}, "run_times": {"this_property": ["r²SCAN+rVV10 single point with electric field gradients, 2 runs (15 atoms): 15 s (245 k-points) and 47 s (648 k-points) on 16 vCPUs."]}}